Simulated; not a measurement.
{"formula": "Ti3Ir", "space_group": "Pm-3n", "property": "relaxed structure and ground state", "method": {"name": "revPBE+D3", "program": "dft", "in_general": "The crystal is relaxed with density functional theory in a plane-wave PAW code, using revPBE+D3, with spin. That is revPBE, a GGA functional, with the D3(BJ) correction for dispersion forces. DFT starts from a learned potential's guess (PET-MAD or PET-OMat) where that lies near the starting structure, and from the starting structure too where the guess goes far. A few collinear magnetic orders are tried wherever a moment survives, and the relaxation keeps the starting symmetry unless such an order lowers it. All this is at 0 K, for perfectly ordered crystals, without zero-point energy, spin–orbit coupling or a Hubbard U."}, "values": {"volume_Å3_per_atom": 14.82, "density_g_per_cm3": 9.41, "formation_energy_eV_per_atom": -0.602, "band_gap_eV": 0.0, "magnetic_order": "none"}, "structure": {"cell": {"a": 4.913}, "sites": [["Ti", "6c", 0.25, 0, 0.5], ["Ir", "2a", 0, 0, 0]], "relaxed_in": "revPBE+D3", "starting_structure": "a measured one from the Crystallography Open Database", "before_relaxation": {"space_group": "Pm-3n", "cell": {"a": 5.009}, "sites": [["Ti", "6c", 0.25, 0, 0.5], ["Ir", "2a", 0, 0, 0]]}}, "measured": ["Measured at an unlisted temperature: a = 5.009 Å (Eremenko et al., Soviet Powder Metallurgy and Metal Ceramics 5, 487, 1966; COD 1537950). The relaxed volume is 5.6% smaller."], "notes_on_the_results": {"notes": ["Relaxed Ti₃Ir: space group Pm-3n, 8 atoms in the primitive cell, 14.82 Å³ per atom, 9.41 g/cm³", "Neighbours: Ti has 10 Ti (2 at 2.46 and 8 at 3.01 Å) and 4 Ir at 2.75 Å. Ir has 12 Ti at 2.75 Å [icosahedron].", "Formation energy: −0.602 eV per atom, from ω-Ti (space group P6/mmm; revPBE+D3 puts this form 19 meV per atom lower than hcp Ti) and fcc Ir (space group Fm-3m).", "Magnetism: no moments. No lower state came from starting with parallel or opposed spins.", "Band gap (revPBE+D3): none, so it is a metal. The density of states at the Fermi level, averaged over about 0.1 eV, is 1.44 per eV per atom."]}, "run_times": {"this_calculation": ["revPBE+D3 single point, 16 runs: from 3 s (8 atoms, 256 k-points, light settings) to 18 s (16 atoms, 128 k-points, spin-polarised, light settings) on 4 vCPUs (AMD EPYC), summing to 2.4 min.", "revPBE+D3 relaxation (8 atoms, 500 k-points, 6 steps): 7 s on 4 vCPUs (AMD EPYC).", "revPBE+D3 single point with band energies (8 atoms, 500 k-points, bands at 85 k-points): 10 s on 4 vCPUs (AMD EPYC).", "s-dftd3, D3 dispersion energies at several volumes (8 atoms): 1 s on 4 vCPUs (AMD EPYC).", "Together these used 11 vCPU-minutes."]}}